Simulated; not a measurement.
{"material": "amorphous SiO₂/largely crystalline HfO₂ with an oxide layer of 50% W and 50% Yb, at 10.9×10¹⁴ cations/cm²", "family": "thinner and thicker dipole layers between amorphous silica and largely crystalline hafnia", "design": {"dopant": "Yb", "codopant": "W", "share": 50, "cations": 12}, "added_cations_1e14_per_cm2": {"W": 5.44, "Yb": 5.44}, "method": "Learned potentials made this structure. NEP89 quenched the two films, and PET-MAD relaxed them, and then, with every mass set to 25 u, melted the middle of the stack at 5000 K, held it at 3200 K for 4.5 ps, cooled it to 1400 K in 9 ps and then to 100 K, and relaxed it. r²SCAN in VASP at 420 eV (PAW, Γ point, dipole correction) then relaxed it for up to 12 steps, towards 0.12 eV/Å. Atoms tagged 0 stayed where the potentials put them, and those tagged 2 moved as one body. A threshold shift is the vacuum step of a blank, which is the same stack with a layer of HfO₂, less this stack's. The learned potential is poor for open 4f shells, so it melted Lu in place of Yb, and only the DFT relaxation tells the two apart. There Yb is trivalent, with its 4f electrons held in the core, so their levels are left out of the gap. Our DFT code has no PAW file of Eu, Gd or Yb with 4f in the core, so VASP calculated these cells. The undoped ones are our DFT code's. The blank's layer has as many cations as this one. What HSE06 adds to the blank is taken from a blank with eight. No cell was tested for whether bonds still join the silica to the hafnia.", "check_against_measurements": "At this dose the method failed its check. With La, Al and Y, mean shifts from the blank were 0.37 V off, where predicting no shift gives 0.29, though the three came out in the measured order. From the stack with no layer, which wasn't the check's zero, they were 0.20 V off. The measured values were interpolated or scaled from other doses, and the other elements and quantities are unchecked at this one. No measured shift was compared for W. No measured shift was compared for Yb.", "limits": "There is no silicon channel, gate metal or fixed charge, and the layer was put at the interface by hand. The potentials have no explicit long-range electrostatics. PET-MAD's energies favour large dipoles more than r²SCAN's do, so it probably exaggerates differences between layers. The slab's free faces can set its gap. The melt's height is fixed by an assumed volume for each oxide, which the added thickness mostly repeats.", "note": "This is one small glass. Its step scatters from glass to glass by 0.6 to 1.2 V, depending on the layer, so only the mean of many is a prediction. A state's shares are of its weight inside VASP's PAW spheres, and another division would give other shares.", "zero_of_the_shifts": "The blank only adds HfO₂ to HfO₂, which should shift nothing, yet its vacuum step lies 0.41 ± 0.05 V from that of the stack with no layer, for an unknown cause. So the zero of these shifts is unsure by about that much, and those from the blank were mostly more negative than the measured ones. This layer's mean shift is negative from the blank and positive from the stack with no layer, so the calculation doesn't show which way it moves a threshold.", "threshold_shift_of_all_cells_V": {"mean": -0.281, "standard_error": 0.092, "cells": 128, "mean_from_the_stack_with_no_layer": 0.129}, "r2SCAN": {"vacuum_step_hafnia_less_silica_eV": -1.712, "slab_gap_eV": 3.014, "highest_filled_state_shares": {"O": 0.95, "Si": 0.0, "Hf": 0.0, "Yb": 0.04, "W": 0.01}, "lowest_empty_state_shares": {"O": 0.26, "Si": 0.02, "Hf": 0.0, "Yb": 0.0, "W": 0.72}, "threshold_shift_V": 0.601, "largest_force_left_eV_per_angstrom": 0.116, "dopants": {"W": {"effective_coordination_number": 4.24, "oxygen_bond_angstrom": 1.819, "share_of_its_oxygens_on_Si": 0.33, "share_of_its_oxygens_on_Hf": 0.15}, "Yb": {"effective_coordination_number": 5.88, "oxygen_bond_angstrom": 2.238, "share_of_its_oxygens_on_Si": 0.29, "share_of_its_oxygens_on_Hf": 0.32}}, "Si_O_Si_bridges": 40, "oxygens_on_one_Si": 16, "O_O_bonds": 0}, "structure_from_the_learned_potentials": {"cell_angstrom": [10.5, 10.5, 32.0], "elements": "O O O Si O Si Si Si O O O O O O Si O Si Si O O O O O O Si O Si O O Si Si Si O Si O O O Si Si O O O O O O O O Si O O O Si O Si O O O O O O Si O Si O Si O Si O Si O Si O O O O O O O Hf O O O O O O Hf Hf Hf O Hf O Hf O O Hf O O O O O O O O O O Hf O O Hf O O O O Hf O Hf Hf O O O O Hf O Hf O O Hf O O O Hf Hf O O Hf Hf Hf Hf O Hf Hf O O Hf O O Yb O W O W O O Yb O O Yb O O O O O O W O O W O Yb O O O O O Yb O O O O O W Yb W", "tags": "101000111111111001111000110001010101111100111011101011100000001001110000112112112122122211111222121211211222112211112222212112211111212222212221111111111111111111111111111111111111111", "positions_angstrom": [[7.684, 8.272, 15.452], [4.009, 0.845, 5.956], [0.006, 6.289, 11.976], [4.506, 9.771, 6.071], [3.148, 3.468, 6.424], [2.521, 4.906, 7.02], [3.032, 4.776, 9.895], [9.119, 2.957, 9.467], [3.811, 9.35, 12.226], [1.217, 1.773, 12.672], [6.842, 4.42, 18.573], [8.786, 8.808, 13.166], [1.58, 5.316, 10.323], [8.82, 6.292, 14.166], [5.523, 0.871, 13.835], [4.399, 2.02, 8.316], [7.486, 9.611, 6.262], [4.24, 2.252, 9.92], [4.0, 1.025, 14.108], [10.4, 2.595, 10.411], [5.951, 0.35, 12.372], [7.993, 0.663, 6.121], [10.472, 0.589, 6.506], [8.596, 8.468, 5.848], [4.861, 10.224, 11.328], [6.75, 5.44, 10.328], [9.773, 7.464, 6.404], [3.448, 8.718, 5.36], [9.188, 4.302, 8.534], [10.346, 2.033, 11.95], [3.411, 1.947, 7.019], [8.974, 7.964, 14.526], [0.634, 7.739, 5.515], [1.562, 8.371, 15.507], [2.069, 1.305, 7.677], [9.362, 0.715, 12.0], [2.624, 6.962, 12.003], [6.185, 8.917, 15.496], [1.358, 6.712, 11.086], [5.492, 3.006, 10.582], [2.666, 6.396, 6.312], [0.243, 10.16, 8.901], [9.322, 8.88, 10.574], [2.957, 3.204, 10.156], [1.974, 4.545, 17.798], [9.349, 5.873, 6.331], [5.74, 9.724, 10.063], [9.714, 9.594, 12.04], [1.119, 7.867, 10.026], [8.902, 1.745, 8.4], [3.908, 0.892, 10.718], [9.834, 4.478, 7.045], [4.248, 5.536, 10.589], [6.688, 3.987, 11.106], [7.971, 3.168, 10.556], [1.863, 9.152, 7.2], [10.144, 7.732, 7.981], [6.03, 9.548, 5.49], [9.42, 3.087, 6.24], [0.948, 4.583, 7.194], [9.185, 1.55, 6.799], [3.348, 5.159, 8.377], [5.536, 6.504, 10.372], [7.209, 9.273, 7.825], [2.166, 7.961, 6.086], [6.685, 4.302, 12.67], [10.372, 8.647, 9.343], [7.142, 1.148, 17.453], [1.078, 0.036, 7.561], [4.611, 9.432, 7.669], [5.838, 8.989, 8.623], [5.655, 7.423, 9.012], [8.6, 2.763, 20.92], [5.774, 4.261, 22.96], [1.674, 4.304, 26.588], [0.56, 4.34, 23.032], [8.507, 5.956, 20.972], [4.113, 0.795, 26.638], [9.922, 1.022, 21.296], [0.543, 5.898, 20.95], [1.709, 2.558, 24.631], [8.529, 9.099, 20.388], [1.673, 0.804, 26.584], [6.925, 7.799, 26.588], [0.897, 0.841, 22.937], [5.55, 4.298, 25.114], [0.302, 4.301, 25.112], [8.218, 6.047, 26.212], [8.459, 0.742, 22.63], [7.163, 2.533, 22.525], [6.802, 7.342, 18.637], [1.907, 6.018, 22.462], [5.803, 9.111, 20.81], [4.115, 4.297, 26.638], [5.55, 0.796, 25.116], [9.363, 0.8, 26.64], [5.378, 7.376, 11.75], [1.711, 9.549, 24.63], [6.374, 5.93, 16.129], [9.366, 4.299, 26.638], [3.0, 7.71, 22.618], [8.277, 7.857, 22.653], [9.682, 2.552, 24.822], [2.823, 1.733, 17.452], [0.42, 9.687, 21.024], [8.217, 9.547, 26.214], [9.687, 9.552, 24.824], [4.434, 2.547, 24.825], [7.059, 6.102, 22.512], [0.499, 7.735, 22.879], [6.96, 6.05, 24.629], [9.685, 6.05, 24.819], [5.957, 2.826, 20.89], [4.482, 4.275, 21.235], [5.778, 7.813, 22.974], [9.717, 4.373, 21.493], [8.216, 2.549, 26.215], [4.435, 9.546, 24.822], [6.961, 9.544, 24.631], [6.925, 4.301, 26.585], [1.675, 7.798, 26.582], [4.847, 0.774, 20.857], [1.711, 6.046, 24.626], [9.717, 7.611, 21.184], [4.333, 5.952, 18.129], [4.435, 6.047, 24.822], [0.299, 0.803, 25.115], [5.851, 0.782, 22.876], [6.903, 0.658, 20.342], [3.444, 10.002, 21.642], [1.808, 9.44, 22.516], [1.948, 2.679, 22.574], [9.367, 7.797, 26.635], [8.294, 4.303, 22.896], [0.302, 7.798, 25.11], [5.553, 7.796, 25.115], [2.966, 6.046, 26.21], [2.965, 2.548, 26.213], [4.115, 7.796, 26.639], [4.34, 7.738, 21.1], [2.966, 9.546, 26.212], [6.959, 2.547, 24.632], [6.922, 0.798, 26.585], [7.145, 9.535, 22.316], [2.062, 7.782, 16.927], [0.584, 2.713, 21.101], [6.652, 9.57, 18.772], [5.432, 9.053, 16.905], [10.0, 9.57, 18.85], [3.36, 8.262, 19.407], [4.037, 7.423, 13.168], [6.347, 2.217, 14.289], [0.732, 9.373, 12.451], [3.175, 9.849, 17.651], [3.09, 4.382, 22.757], [4.436, 5.818, 13.773], [2.147, 6.623, 18.731], [0.84, 5.036, 14.324], [4.502, 3.726, 16.285], [6.424, 10.497, 14.976], [10.452, 8.069, 15.196], [9.513, 0.864, 19.348], [8.74, 9.386, 17.658], [6.089, 5.909, 17.889], [1.968, 9.934, 15.487], [1.044, 10.048, 18.152], [10.003, 5.159, 13.308], [3.518, 2.245, 21.487], [5.918, 4.401, 14.632], [4.146, 3.497, 19.242], [2.579, 7.795, 14.327], [0.048, 7.786, 19.235], [3.134, 5.899, 20.732], [9.68, 3.441, 12.776], [7.358, 2.388, 19.224], [5.631, 6.033, 21.04], [5.236, 8.306, 14.342], [9.095, 1.086, 15.289], [7.76, 3.443, 15.921], [4.641, 0.27, 18.969], [7.572, 1.694, 15.754], [2.216, 0.091, 13.398], [3.347, 3.404, 17.638]]}, "structure_after_r2SCAN": {"cell_angstrom": [10.5, 10.5, 32.0], "elements": "O O O Si O Si Si Si O O O O O O Si O Si Si O O O O O O Si O Si O O Si Si Si O Si O O O Si Si O O O O O O O O Si O O O Si O Si O O O O O O Si O Si O Si O Si O Si O Si O O O O O O O Hf O O O O O O Hf Hf Hf O Hf O Hf O O Hf O O O O O O O O O O Hf O O Hf O O O O Hf O Hf Hf O O O O Hf O Hf O O Hf O O O Hf Hf O O Hf Hf Hf Hf O Hf Hf O O Hf O O Yb O W O W O O Yb O O Yb O O O O O O W O O W O Yb O O O O O Yb O O O O O W Yb W", "tags": "101000111111111001111000110001010101111100111011101011100000001001110000112112112122122211111222121211211222112211112222212112211111212222212221111111111111111111111111111111111111111", "positions_angstrom": [[7.876, 8.406, 15.446], [4.009, 0.845, 5.956], [0.139, 6.369, 12.054], [4.506, 9.771, 6.071], [3.148, 3.468, 6.424], [2.521, 4.906, 7.02], [3.067, 4.8, 9.907], [9.16, 2.953, 9.457], [3.979, 9.403, 12.207], [1.336, 1.891, 12.609], [7.098, 4.675, 18.432], [8.971, 8.876, 13.165], [1.643, 5.356, 10.385], [8.934, 6.368, 14.193], [5.691, 0.985, 13.776], [4.399, 2.02, 8.316], [7.486, 9.611, 6.262], [4.27, 2.286, 9.914], [4.177, 1.014, 14.137], [10.473, 2.637, 10.365], [6.076, 0.497, 12.289], [7.993, 0.663, 6.121], [10.472, 0.589, 6.506], [8.596, 8.468, 5.848], [4.979, 10.306, 11.299], [6.802, 5.419, 10.202], [9.773, 7.464, 6.404], [3.448, 8.718, 5.36], [9.188, 4.302, 8.534], [10.44, 2.104, 11.914], [3.411, 1.947, 7.019], [9.148, 8.033, 14.52], [0.634, 7.739, 5.515], [1.722, 8.542, 15.425], [2.069, 1.305, 7.677], [9.482, 0.767, 11.978], [2.766, 7.051, 11.968], [6.395, 9.073, 15.381], [1.461, 6.781, 11.11], [5.537, 3.029, 10.562], [2.666, 6.396, 6.312], [0.243, 10.16, 8.901], [9.391, 8.879, 10.595], [2.988, 3.228, 10.164], [2.174, 4.848, 17.589], [9.349, 5.873, 6.331], [5.802, 9.767, 10.032], [9.851, 9.651, 12.008], [1.181, 7.876, 9.996], [8.902, 1.745, 8.4], [3.95, 0.933, 10.736], [9.834, 4.478, 7.045], [4.307, 5.538, 10.584], [6.758, 4.003, 11.037], [8.022, 3.133, 10.556], [1.863, 9.152, 7.2], [10.144, 7.732, 7.981], [6.03, 9.548, 5.49], [9.42, 3.087, 6.24], [0.948, 4.583, 7.194], [9.185, 1.55, 6.799], [3.348, 5.159, 8.377], [5.6, 6.487, 10.345], [7.209, 9.273, 7.825], [2.166, 7.961, 6.086], [6.798, 4.415, 12.579], [10.407, 8.639, 9.339], [7.397, 1.393, 17.267], [1.078, 0.036, 7.561], [4.611, 9.432, 7.669], [5.838, 8.989, 8.623], [5.655, 7.423, 9.012], [8.847, 3.066, 20.73], [6.015, 4.568, 22.737], [1.929, 4.619, 26.343], [0.796, 4.661, 22.804], [8.75, 6.275, 20.784], [4.368, 1.11, 26.393], [10.178, 1.357, 21.084], [0.788, 6.208, 20.725], [1.964, 2.872, 24.386], [8.77, 9.424, 20.195], [1.928, 1.119, 26.34], [7.18, 8.114, 26.344], [1.134, 1.164, 22.709], [5.805, 4.613, 24.87], [0.557, 4.616, 24.868], [8.473, 6.362, 25.968], [8.71, 1.056, 22.395], [7.405, 2.84, 22.296], [7.062, 7.64, 18.458], [2.147, 6.33, 22.238], [6.036, 9.407, 20.597], [4.37, 4.612, 26.394], [5.805, 1.111, 24.871], [9.618, 1.115, 26.396], [5.517, 7.374, 11.715], [1.966, 9.864, 24.386], [6.576, 6.142, 16.004], [9.621, 4.614, 26.393], [3.209, 8.032, 22.382], [8.491, 8.181, 22.414], [9.936, 2.867, 24.578], [2.972, 1.991, 17.329], [0.664, 10.027, 20.794], [8.472, 9.862, 25.969], [9.942, 9.867, 24.58], [4.688, 2.862, 24.58], [7.295, 6.422, 22.28], [0.73, 8.059, 22.644], [7.215, 6.365, 24.384], [9.94, 6.364, 24.574], [6.199, 3.125, 20.681], [4.724, 4.57, 21.037], [5.999, 8.097, 22.747], [9.949, 4.688, 21.283], [8.47, 2.864, 25.97], [4.69, 9.861, 24.578], [7.216, 9.858, 24.387], [7.18, 4.616, 26.34], [1.93, 8.113, 26.337], [5.078, 1.084, 20.654], [1.966, 6.361, 24.381], [9.943, 7.92, 20.974], [4.557, 6.226, 18.015], [4.69, 6.362, 24.577], [0.554, 1.118, 24.87], [6.103, 1.092, 22.652], [7.138, 0.947, 20.175], [3.684, 10.322, 21.444], [2.045, 9.76, 22.281], [2.187, 3.0, 22.347], [9.622, 8.112, 26.39], [8.533, 4.612, 22.673], [0.557, 8.113, 24.865], [5.808, 8.111, 24.87], [3.221, 6.361, 25.966], [3.22, 2.864, 25.969], [4.37, 8.111, 26.394], [4.584, 8.039, 20.903], [3.221, 9.86, 25.968], [7.214, 2.862, 24.387], [7.177, 1.113, 26.34], [7.399, 9.874, 22.059], [2.294, 8.048, 16.852], [0.832, 3.043, 20.876], [6.885, 9.852, 18.58], [5.622, 9.301, 16.772], [10.242, 9.892, 18.665], [3.576, 8.559, 19.24], [4.191, 7.516, 13.131], [6.454, 2.376, 14.207], [0.893, 9.454, 12.358], [3.416, 10.104, 17.484], [3.315, 4.691, 22.532], [4.555, 5.903, 13.774], [2.367, 6.875, 18.603], [0.956, 5.048, 14.358], [4.729, 3.925, 16.157], [6.702, 10.628, 14.824], [10.632, 8.129, 15.178], [9.736, 1.2, 19.151], [8.979, 9.71, 17.462], [6.322, 6.174, 17.769], [2.043, 10.115, 15.337], [1.29, 10.359, 17.963], [10.106, 5.196, 13.345], [3.776, 2.541, 21.334], [6.129, 4.583, 14.542], [4.326, 3.773, 19.1], [2.74, 7.926, 14.281], [0.26, 8.09, 19.048], [3.388, 6.201, 20.556], [9.752, 3.502, 12.73], [7.635, 2.645, 19.028], [5.876, 6.323, 20.822], [5.453, 8.407, 14.258], [9.341, 1.254, 15.04], [8.057, 3.648, 15.64], [4.883, 0.566, 18.778], [7.827, 1.88, 15.542], [2.373, 0.213, 13.271], [3.53, 3.66, 17.485]]}, "run_times": ["melt and quench of 2 cells with the learned potential PET-MAD, 64 runs (183 atoms): 2,363 to 5,221 s each on 4 vCPUs (AMD EPYC, Intel Xeon).", "r²SCAN relaxation in VASP, 128 runs (183 atoms): 1,918 to 6,652 s each on 16 vCPUs (AMD EPYC, Intel Xeon).", "HSE06 single point in VASP, 4 runs (183 atoms): 1,917 to 3,871 s each on 16 vCPUs (AMD EPYC)."]}